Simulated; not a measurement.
{"formula": "MgCd4S5", "space_group": "I-4", "property": "vacancy", "of": {"defect": "S vacancy", "site": ["S", "2c", 0, 0.5, 0.25], "charge": 0}, "method": {"name": "r²SCAN+rVV10 supercell, relaxed in a fixed cell", "program": "dft", "known_error": "In 25 pure metals the vacancy's energy was 0.3 eV from the measured one on average and up to 1.1 eV off, and five vacancies other than O's in compounds with a gap were 0.2 to 1.1 eV too low; no alloy or metallic compound was checked, and of magnetic compounds only two oxides, whose O vacancies were 0.3 and 0.9 eV too high."}, "notes": ["It is in a supercell of 60 atoms that repeats every 10.9 Å.", "In the compound the chemical potential of S is at most its element's, and wherever it is lower, the vacancy costs less by as much.", "Only the neutral defect was calculated, though in a crystal with a gap a charged one may cost less.", "An element's sites are numbered in the order in which the structure lists them.", "The remaining notes are on the crystal's structure and ground state.", "The gap in r²SCAN+rVV10 is typically 20 to 30% too narrow, by our tests."], "structure": {"cell": {"a": 9.181, "c": 5.81}, "sites": [["Mg", "2a", 0, 0, 0], ["Cd", "8g", 0.1005, 0.2981, 0.5008], ["S", "2c", 0, 0.5, 0.25], ["S", "8g", 0.0966, 0.8053, 0.7585]], "relaxed_in": "r²SCAN+rVV10", "starting_structure": "a calculated one, made by putting other elements into a structure from the Materials Project or the Crystallography Open Database and relaxing it with the learned potential PET-OMat"}, "values": {"formation_energy_with_its_atom_put_in_its_element_eV": 2.93, "the_same_with_no_atom_moved_eV": 3.75, "element_as": "orthorhombic S₈ (space group Fddd)", "change_of_net_moment_muB": 0.0}, "ground_state": {"method": "r²SCAN+rVV10", "program": "dft", "energy_above_hull_meV_per_atom": 14, "magnetic_order": "none"}, "notes_on_the_results": {"notes": ["Of the sites that DFT relaxed, the cheapest is S1.", "Relaxing moves the nearest atoms: 4 Cd by 0.49 Å inwards on average. The distances that shorten by 0.4 Å or more, to under 3.6 Å, are 6 Cd–Cd from 4.13 to 3.33 Å.", "The crystal's gap in r²SCAN+rVV10 is 1.98 eV, and the vacancy leaves no level deep in it, and no free electrons or holes. Its filled levels lie in the valence band or near it, so any electrons that it frees lie that low, which doesn't rule out a deep donor.", "A learned potential (PET-OMat) gave DFT its first guesses. It also pushed the atoms around this vacancy to look for other minima, and the lowest that it reached in that way led DFT to the same energy as another starting structure. From the undistorted crystal, DFT reached the same energy. Also relaxed: S2, 0.21 eV higher (its largest move is Cd's 0.60 Å and its shortest new contact is Cd–Cd at 3.08 Å)."]}, "run_times": {"this_property": ["The learned potential PET-OMat, relaxations of a supercell with a vacancy (59 atoms, 2 defect positions): 29 s on 16 vCPUs (Intel Xeon).", "r²SCAN+rVV10 relaxation in a fixed cell, 6 runs (4 k-points): from 30 s (59 atoms, 4 steps) to 75 s (59 atoms, 6 steps) on 16 vCPUs (Intel Xeon), summing to 4.8 min.", "r²SCAN+rVV10 single point, 13 runs (59 atoms): from 15 s to 64 s (both of those: 4 k-points, spin-polarised) on 16 vCPUs (Intel Xeon), summing to 8.8 min.", "r²SCAN+rVV10 single point, 2 runs (10 atoms): 10 s (24 k-points) and 27 s (108 k-points) on 4 vCPUs (Intel Xeon).", "Together these used 3.8 vCPU-hours.", "Its runs, timed or not, include those on the perfect crystal, but not any shared ones behind its element's energy."]}}